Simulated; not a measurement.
{"series": "Monolayers with Au on the site of an atom", "what_changes": "the host", "about": "These values are gathered from the members' own records, and the series may have further members that aren't given here. A pair of members is compared in the methods that have both. The methods disagree on it if two put it in opposite orders, each by more than any stated margin, and it's otherwise too close to tell if one is within that margin. Signs are counted likewise. A percentage is null where the mean size is within the margin. Agreement between methods doesn't show that they're right.", "quantities": [{"quantity": "the neutral defect's formation energy, with every element from its own phase, in eV", "methods_and_checks": ["Plane-wave DFT, of single defects or pairs in free-standing monolayers, in cells of 72 to 252 sites at Γ, with no spin–orbit coupling. Each charge's lowest shape and spin was searched for, and charged cells are corrected to a lone defect. HSE06, r²SCAN+rVV10 and rev-vdW-DF2 are relaxed on their own lattices. The screened hybrid, whose exact exchange follows the sheet's screening, is a single point on HSE06's structure. X_Y is X on a site of Y, v a vacancy, ad an adatom and i an interstitial. The levels missed their lab check, by about 15% of the gap against 12 that were measured on substrates, and ordered those no better than chance. HSE06's type of doping was right in 24 of 26 cases. No formation energy was checked against a measurement."], "members": [{"member": "Au_As in arsenene", "note": "The defect overlaps its images, so this value depends on the cell's size. In r²SCAN+rVV10 it moves by +0.29 eV from Γ to the zone's boundary. The defect bends or strains the whole cell, so its energies depend on the cell's size, and a substrate would change them.", "HSE06": 1.47, "r²SCAN+rVV10": 1.56, "rev-vdW-DF2": 1.25}, {"member": "Au_Sb in antimonene", "note": "The defect overlaps its images, so this value depends on the cell's size. In r²SCAN+rVV10 it moves by +0.22 eV from Γ to the zone's boundary. The defect bends or strains the whole cell, so its energies depend on the cell's size, and a substrate would change them.", "HSE06": 1.07, "r²SCAN+rVV10": 1.17, "rev-vdW-DF2": 0.9}], "agreement": {"margin": 0.1, "all methods": {"on_each_member's_sign": {"agree": 2, "disagree": 0}, "on_each_pair's_order": {"agree": 1, "disagree": 0}}, "r²SCAN+rVV10 against HSE06": {"on_each_member's_sign": {"agree": 2, "disagree": 0}, "on_each_pair's_order": {"agree": 1, "disagree": 0}, "mean_difference": 0.095, "mean_absolute_difference_as_percent_of_the_mean_size": 7.5, "mean_absolute_difference_in_changes_between_members_as_percent_of_their_mean_size": 2.5}, "rev-vdW-DF2 against HSE06": {"on_each_member's_sign": {"agree": 2, "disagree": 0}, "on_each_pair's_order": {"agree": 1, "disagree": 0}, "mean_difference": -0.195, "mean_absolute_difference_as_percent_of_the_mean_size": 15.4, "mean_absolute_difference_in_changes_between_members_as_percent_of_their_mean_size": 12.5}}}, {"quantity": "the (+1/0) level, in eV above the middle of each method's own gap", "methods_and_checks": ["Plane-wave DFT, of single defects or pairs in free-standing monolayers, in cells of 72 to 252 sites at Γ, with no spin–orbit coupling. Each charge's lowest shape and spin was searched for, and charged cells are corrected to a lone defect. HSE06, r²SCAN+rVV10 and rev-vdW-DF2 are relaxed on their own lattices. The screened hybrid, whose exact exchange follows the sheet's screening, is a single point on HSE06's structure. X_Y is X on a site of Y, v a vacancy, ad an adatom and i an interstitial. The levels missed their lab check, by about 15% of the gap against 12 that were measured on substrates, and ordered those no better than chance. HSE06's type of doping was right in 24 of 26 cases. No formation energy was checked against a measurement."], "members": [{"member": "Au_As in arsenene", "note": "HSE06's gap is 2.27 eV. The defect overlaps its images, so this value depends on the cell's size. In r²SCAN+rVV10 it moves by -0.17 eV from Γ to the zone's boundary.", "HSE06": -1.03, "screened hybrid": -1.04, "r²SCAN+rVV10": -0.95, "rev-vdW-DF2": -0.85}, {"member": "Au_Sb in antimonene", "note": "HSE06's gap is 1.80 eV. The defect overlaps its images, so this value depends on the cell's size. In r²SCAN+rVV10 it moves by -0.17 eV from Γ to the zone's boundary.", "HSE06": -0.94, "screened hybrid": -0.94, "r²SCAN+rVV10": -0.84, "rev-vdW-DF2": -0.75}], "agreement": {"margin": 0.1, "all methods": {"on_each_member's_sign": {"agree": 2, "disagree": 0}, "on_each_pair's_order": {"agree": 0, "disagree": 0, "too_close_to_tell": 1}}, "screened hybrid against HSE06": {"on_each_member's_sign": {"agree": 2, "disagree": 0}, "on_each_pair's_order": {"agree": 0, "disagree": 0, "too_close_to_tell": 1}, "mean_difference": -0.005, "mean_absolute_difference_as_percent_of_the_mean_size": 0.5, "mean_absolute_difference_in_changes_between_members_as_percent_of_their_mean_size": null}, "r²SCAN+rVV10 against HSE06": {"on_each_member's_sign": {"agree": 2, "disagree": 0}, "on_each_pair's_order": {"agree": 0, "disagree": 0, "too_close_to_tell": 1}, "mean_difference": 0.09, "mean_absolute_difference_as_percent_of_the_mean_size": 9.1, "mean_absolute_difference_in_changes_between_members_as_percent_of_their_mean_size": null}, "rev-vdW-DF2 against HSE06": {"on_each_member's_sign": {"agree": 2, "disagree": 0}, "on_each_pair's_order": {"agree": 0, "disagree": 0, "too_close_to_tell": 1}, "mean_difference": 0.185, "mean_absolute_difference_as_percent_of_the_mean_size": 18.8, "mean_absolute_difference_in_changes_between_members_as_percent_of_their_mean_size": null}}}, {"quantity": "the (0/-1) level, in eV above the middle of each method's own gap", "methods_and_checks": ["Plane-wave DFT, of single defects or pairs in free-standing monolayers, in cells of 72 to 252 sites at Γ, with no spin–orbit coupling. Each charge's lowest shape and spin was searched for, and charged cells are corrected to a lone defect. HSE06, r²SCAN+rVV10 and rev-vdW-DF2 are relaxed on their own lattices. The screened hybrid, whose exact exchange follows the sheet's screening, is a single point on HSE06's structure. X_Y is X on a site of Y, v a vacancy, ad an adatom and i an interstitial. The levels missed their lab check, by about 15% of the gap against 12 that were measured on substrates, and ordered those no better than chance. HSE06's type of doping was right in 24 of 26 cases. No formation energy was checked against a measurement."], "members": [{"member": "Au_As in arsenene", "note": "HSE06's gap is 2.27 eV. The defect overlaps its images, so this value depends on the cell's size. In r²SCAN+rVV10 it moves by -0.15 eV from Γ to the zone's boundary.", "HSE06": 0.4, "screened hybrid": 0.38, "r²SCAN+rVV10": 0.46, "rev-vdW-DF2": 0.54}, {"member": "Au_Sb in antimonene", "note": "HSE06's gap is 1.80 eV. The defect overlaps its images, so this value depends on the cell's size. In r²SCAN+rVV10 it moves by -0.14 eV from Γ to the zone's boundary.", "HSE06": 0.32, "screened hybrid": 0.31, "r²SCAN+rVV10": 0.36, "rev-vdW-DF2": 0.46}], "agreement": {"margin": 0.1, "all methods": {"on_each_member's_sign": {"agree": 2, "disagree": 0}, "on_each_pair's_order": {"agree": 0, "disagree": 0, "too_close_to_tell": 1}}, "screened hybrid against HSE06": {"on_each_member's_sign": {"agree": 2, "disagree": 0}, "on_each_pair's_order": {"agree": 0, "disagree": 0, "too_close_to_tell": 1}, "mean_difference": -0.015, "mean_absolute_difference_as_percent_of_the_mean_size": 4.2, "mean_absolute_difference_in_changes_between_members_as_percent_of_their_mean_size": null}, "r²SCAN+rVV10 against HSE06": {"on_each_member's_sign": {"agree": 2, "disagree": 0}, "on_each_pair's_order": {"agree": 0, "disagree": 0, "too_close_to_tell": 1}, "mean_difference": 0.05, "mean_absolute_difference_as_percent_of_the_mean_size": 13.9, "mean_absolute_difference_in_changes_between_members_as_percent_of_their_mean_size": null}, "rev-vdW-DF2 against HSE06": {"on_each_member's_sign": {"agree": 2, "disagree": 0}, "on_each_pair's_order": {"agree": 0, "disagree": 0, "too_close_to_tell": 1}, "mean_difference": 0.14, "mean_absolute_difference_as_percent_of_the_mean_size": 38.9, "mean_absolute_difference_in_changes_between_members_as_percent_of_their_mean_size": null}}}]}